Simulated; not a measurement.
{"series": "Single impacts of Ar at 50 eV on a rearranged form of amorphous Si₃N₄ with NH₂ and NH, at 55° from the normal", "what_changes": "the aim, and with it the azimuth", "about": "These values are gathered from the members' own records, and the series may have further members that aren't given here. A pair of members is compared in the methods that have both. The methods disagree on it if two put it in opposite orders, each by more than any stated margin, and it's otherwise too close to tell if one is within that margin. Signs are counted likewise. A percentage is null where the mean size is within the margin. Agreement between methods doesn't show that they're right.", "quantities": [{"quantity": "the share of its energy that the projectile takes away, in %", "methods_and_checks": ["Each value is from one trajectory of a neutral atom into a slab at rest, by Born–Oppenheimer dynamics in VASP in the functional that is named. It hasn't been checked against measurements. The periodic cells are small, which can change what leaves and the damage. Such cells were tested against much larger ones with Ar, on a learned potential. Where either cell lost an atom off its top, both lost as many in about 70%. The counts of broken bonds differed by 28% of their mean. Bonds are judged by distance."], "members": [{"member": "point 1 of an evenly scattered sequence", "note": "In r²SCAN: The Ar is reflected, and keeps 4.85 eV (9.7% of its energy). Knocked off the top: H₂ and NH. Once relaxed, atoms of the slab that have moved by over 1 Å: 1 N and 5 H (the deepest began 3.1 Å beneath the host's top). The furthest move is 3.97 Å. Bonds between its remaining atoms that are broken: 1 Si–N. New ones: 1 N–N (1.45 Å). Its own record lists a doubt.", "r²SCAN": 9.7, "PBEsol": 9.6, "RPBE": 13.4}, {"member": "point 2 of an evenly scattered sequence", "note": "In r²SCAN: The Ar is reflected, and keeps 12.47 eV (24.9% of its energy). Nothing else leaves within 283 fs. Once relaxed, atoms of the slab that have moved by over 1 Å: 6 H (the deepest began 2.6 Å beneath the host's top), of which 2 took a like atom's place (2 with no change of bonds, as when a group turns). The furthest move is 1.72 Å. Bonds between its remaining atoms that are broken: 1 Si–N. New ones: 1 Si–N (2.01 Å).", "r²SCAN": 24.9, "PBEsol": 25.8, "RPBE": 27.1}], "agreement": {"margin": 1.0, "all methods": {"on_each_member's_sign": {"agree": 2, "disagree": 0}, "on_each_pair's_order": {"agree": 1, "disagree": 0}}, "PBEsol against r²SCAN": {"on_each_member's_sign": {"agree": 2, "disagree": 0}, "on_each_pair's_order": {"agree": 1, "disagree": 0}, "mean_difference": 0.4, "mean_absolute_difference_as_percent_of_the_mean_size": 2.9, "mean_absolute_difference_in_changes_between_members_as_percent_of_their_mean_size": 6.6}, "RPBE against r²SCAN": {"on_each_member's_sign": {"agree": 2, "disagree": 0}, "on_each_pair's_order": {"agree": 1, "disagree": 0}, "mean_difference": 2.95, "mean_absolute_difference_as_percent_of_the_mean_size": 17.1, "mean_absolute_difference_in_changes_between_members_as_percent_of_their_mean_size": 9.9}}}, {"quantity": "the projectile's greatest depth beneath the host's highest atom, in Å", "methods_and_checks": ["Each value is from one trajectory of a neutral atom into a slab at rest, by Born–Oppenheimer dynamics in VASP in the functional that is named. It hasn't been checked against measurements."], "members": [{"member": "point 1 of an evenly scattered sequence", "note": "Its own record lists a doubt.", "r²SCAN": 1.11, "PBEsol": 1.18, "RPBE": 1.11}, {"member": "point 2 of an evenly scattered sequence", "r²SCAN": 1.95, "PBEsol": 2.01, "RPBE": 2.09}], "agreement": {"margin": 0.1, "all methods": {"on_each_member's_sign": {"agree": 2, "disagree": 0}, "on_each_pair's_order": {"agree": 1, "disagree": 0}}, "PBEsol against r²SCAN": {"on_each_member's_sign": {"agree": 2, "disagree": 0}, "on_each_pair's_order": {"agree": 1, "disagree": 0}, "mean_difference": 0.065, "mean_absolute_difference_as_percent_of_the_mean_size": 4.2, "mean_absolute_difference_in_changes_between_members_as_percent_of_their_mean_size": 1.2}, "RPBE against r²SCAN": {"on_each_member's_sign": {"agree": 2, "disagree": 0}, "on_each_pair's_order": {"agree": 1, "disagree": 0}, "mean_difference": 0.07, "mean_absolute_difference_as_percent_of_the_mean_size": 4.6, "mean_absolute_difference_in_changes_between_members_as_percent_of_their_mean_size": 16.7}}}, {"quantity": "the greatest kinetic energy of any of the slab's atoms, in eV", "methods_and_checks": ["Each value is from one trajectory of a neutral atom into a slab at rest, by Born–Oppenheimer dynamics in VASP in the functional that is named. It hasn't been checked against measurements."], "members": [{"member": "point 1 of an evenly scattered sequence", "note": "Its own record lists a doubt.", "r²SCAN": 10.86, "PBEsol": 10.91, "RPBE": 10.55}, {"member": "point 2 of an evenly scattered sequence", "r²SCAN": 7.53, "PBEsol": 7.18, "RPBE": 6.88}], "agreement": {"margin": 0.2, "all methods": {"on_each_member's_sign": {"agree": 2, "disagree": 0}, "on_each_pair's_order": {"agree": 1, "disagree": 0}}, "PBEsol against r²SCAN": {"on_each_member's_sign": {"agree": 2, "disagree": 0}, "on_each_pair's_order": {"agree": 1, "disagree": 0}, "mean_difference": -0.15, "mean_absolute_difference_as_percent_of_the_mean_size": 2.2, "mean_absolute_difference_in_changes_between_members_as_percent_of_their_mean_size": 12.0}, "RPBE against r²SCAN": {"on_each_member's_sign": {"agree": 2, "disagree": 0}, "on_each_pair's_order": {"agree": 1, "disagree": 0}, "mean_difference": -0.48, "mean_absolute_difference_as_percent_of_the_mean_size": 5.2, "mean_absolute_difference_in_changes_between_members_as_percent_of_their_mean_size": 10.2}}}, {"quantity": "the potential energy at the step with the greatest force on the projectile, in eV", "methods_and_checks": ["Single points in VASP on structures from one r²SCAN trajectory for each member, counted from the slab at rest and the projectile far away. All the methods share those structures, and what an impact leaves is partly chance, so their agreement doesn't make a jump between members a trend. No such energy has been checked against a measurement."], "members": [{"member": "point 1 of an evenly scattered sequence", "note": "Its own record lists a doubt.", "r²SCAN": 9.62, "r²SCAN+rVV10": 9.49, "PBEsol": 8.97, "RPBE": 9.77}, {"member": "point 2 of an evenly scattered sequence", "r²SCAN": 22.34, "r²SCAN+rVV10": 22.11, "PBEsol": 20.95, "RPBE": 22.86}], "agreement": {"margin": 0.2, "all methods": {"on_each_member's_sign": {"agree": 2, "disagree": 0}, "on_each_pair's_order": {"agree": 1, "disagree": 0}}, "r²SCAN+rVV10 against r²SCAN": {"on_each_member's_sign": {"agree": 2, "disagree": 0}, "on_each_pair's_order": {"agree": 1, "disagree": 0}, "mean_difference": -0.18, "mean_absolute_difference_as_percent_of_the_mean_size": 1.1, "mean_absolute_difference_in_changes_between_members_as_percent_of_their_mean_size": 0.8}, "PBEsol against r²SCAN": {"on_each_member's_sign": {"agree": 2, "disagree": 0}, "on_each_pair's_order": {"agree": 1, "disagree": 0}, "mean_difference": -1.02, "mean_absolute_difference_as_percent_of_the_mean_size": 6.4, "mean_absolute_difference_in_changes_between_members_as_percent_of_their_mean_size": 5.8}, "RPBE against r²SCAN": {"on_each_member's_sign": {"agree": 2, "disagree": 0}, "on_each_pair's_order": {"agree": 1, "disagree": 0}, "mean_difference": 0.335, "mean_absolute_difference_as_percent_of_the_mean_size": 2.1, "mean_absolute_difference_in_changes_between_members_as_percent_of_their_mean_size": 2.9}}}, {"quantity": "the lasting energy of the relaxed slab and of all that left it, in eV", "methods_and_checks": ["Single points in VASP on structures from one r²SCAN trajectory for each member, counted from the slab at rest and the projectile far away. All the methods share those structures, and what an impact leaves is partly chance, so their agreement doesn't make a jump between members a trend. No such energy has been checked against a measurement. The periodic cells are small, which can change what leaves and the damage. Such cells were tested against much larger ones with Ar, on a learned potential. Where either cell lost an atom off its top, both lost as many in about 70%. The counts of broken bonds differed by 28% of their mean. Bonds are judged by distance."], "members": [{"member": "point 1 of an evenly scattered sequence", "note": "Its own record lists a doubt.", "r²SCAN": 12.97, "r²SCAN+rVV10": 13.07, "PBEsol": 12.86, "RPBE": 11.87}, {"member": "point 2 of an evenly scattered sequence", "r²SCAN": 1.92, "r²SCAN+rVV10": 1.92, "PBEsol": 1.77, "RPBE": 1.55}], "agreement": {"margin": 0.3, "all methods": {"on_each_member's_sign": {"agree": 2, "disagree": 0}, "on_each_pair's_order": {"agree": 1, "disagree": 0}}, "r²SCAN+rVV10 against r²SCAN": {"on_each_member's_sign": {"agree": 2, "disagree": 0}, "on_each_pair's_order": {"agree": 1, "disagree": 0}, "mean_difference": 0.05, "mean_absolute_difference_as_percent_of_the_mean_size": 0.7, "mean_absolute_difference_in_changes_between_members_as_percent_of_their_mean_size": 0.9}, "PBEsol against r²SCAN": {"on_each_member's_sign": {"agree": 2, "disagree": 0}, "on_each_pair's_order": {"agree": 1, "disagree": 0}, "mean_difference": -0.13, "mean_absolute_difference_as_percent_of_the_mean_size": 1.7, "mean_absolute_difference_in_changes_between_members_as_percent_of_their_mean_size": 0.4}, "RPBE against r²SCAN": {"on_each_member's_sign": {"agree": 2, "disagree": 0}, "on_each_pair's_order": {"agree": 1, "disagree": 0}, "mean_difference": -0.735, "mean_absolute_difference_as_percent_of_the_mean_size": 9.9, "mean_absolute_difference_in_changes_between_members_as_percent_of_their_mean_size": 6.6}}}]}